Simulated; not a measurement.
{"formula": "Hf4CoCu", "space_group": "P4/mmm", "property": "Bader charges", "method": {"name": "r²SCAN, with Bader's analysis of the density", "program": "our DFT code", "known_error": "In our tests on over 100 crystals, our DFT code's and VASP's mean charges of an element differed by 0.01 e in the median, and by about 0.3 e at most, in perchlorates, where our DFT code's match a calculation with all the electrons."}, "notes": ["Sites are numbered by element in the order of the structure's list, and are given only where an element's atoms differ by 0.05 e or more.", "A Bader charge is not an oxidation state: in a salt it's usually smaller, and in an alloy it also counts how the atoms share the space.", "Our own script averages the atoms' charges, and gives any maximum of the density on a bond between two like atoms of a non-metal or metalloid to those atoms.", "Electrons between the atoms, as in an electride, count as an atom's unless the density has a maximum there.", "The values leave out spin–orbit coupling.", "The remaining notes are on the crystal's structure and ground state.", "r²SCAN puts the magnetic metals Cr, Fe and Co too low in energy beside many of their compounds, so one that has been made can seem unstable, most of all where that element is among its competing phases.", "r²SCAN can give a metal moments that are too large, or that the real one lacks, and can choose the wrong order."], "structure": {"cell": {"a": 3.164, "c": 10.918}, "sites": [["Hf", "2g", 0, 0, 0.3409], ["Hf", "2h", 0.5, 0.5, 0.1483], ["Co", "1a", 0, 0, 0], ["Cu", "1d", 0.5, 0.5, 0.5]], "relaxed_in": "r²SCAN", "starting_structure": "a calculated one from the Alexandria database"}, "values": {"mean_charges_e": {"Hf": 0.62, "Co": -1.32, "Cu": -1.18}, "charges_of_unlike_sites_e": {"Hf1": 0.43, "Hf2": 0.82}, "mean_basin_volumes_Å3": {"Hf": 18.1, "Co": 18.3, "Cu": 18.7}}, "ground_state": {"method": "r²SCAN", "program": "our DFT code", "energy_above_hull_meV_per_atom": 27, "magnetic_order": "ferromagnetic"}, "run_times": {"this_property": ["Our DFT code, r²SCAN single point with Bader charges (6 atoms, 968 k-points, spin-polarised): 1.8 min on 4 vCPUs (AMD EPYC)."]}}